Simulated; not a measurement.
{"property": "hyperfine couplings of a paramagnetic defect, as ESR and ENDOR would see them", "host": "wurtzite AlN", "formula": "AlN", "defect": "Al on a site of N", "symbol": "Al_N", "charge": 3, "spin_S": "1/2", "method": "Every coupling is calculated by DFT, and not measured, in the plane-wave PAW program VASP 6.6.1 (a patched build), with the tensors as in Szász, Hornos, Marsman and Gali (Phys. Rev. B 88, 075202). Each is under its method's name: the screened hybrid HSE06; DD-PBE0, an unscreened hybrid with a share of 1/ε∞ = 0.236 of exact exchange (with ε∞ from r²SCAN in our DFT code); the meta-GGA r²SCAN; or the GGA PBEsol. With less exact exchange a trapped carrier tends to spread further. The cell has 160 sites, on r²SCAN's lattice from our DFT code, with the Γ point alone, a cutoff of 400 eV and the PAW files Al_GW and N. The starting structure and the spin came from an earlier search over sites, shapes and spins, in r²SCAN and HSE06 in our DFT code. HSE06 relaxed it at that spin, aiming at forces under 0.05 eV/Å. Each method was then made self-consistent at that one structure and spin, from HSE06's orbitals. To show the one k-point's error, which is probably smaller in the hybrids, PBEsol was also run on a 2×2×2 Monkhorst–Pack mesh. The contact term includes VASP's perturbative term for the core's polarisation at N, which VASP finds with a GGA's potential in every method. It leaves out the frozen core's polarisation at Al. The calculation is scalar-relativistic, with no spin–orbit coupling, and so has no g shift and no orbital term. It has no vibrations either. Nuclear spins, moments and abundances are from EasySpin's table, after Stone (IAEA INDC(NDS)-0658 and 0650).", "lab_check": "For nuclei other than transition-metal guests' own, the method passed its check against 73 measured couplings of 45 centres: HSE06's median error in a coupling's size was 7%, with 65 within 30%. DD-PBE0's was 7%, r²SCAN's 10% and PBEsol's 19%. HSE06's median error in 16 measured quadrupole couplings' sizes was 8%, and 58 of 71 centres had the point group of their source's model. Signs weren't checked, and many of the measured values were read from abstracts or from others' tables. Another 8 measured centres have no finished calculation.", "known_error": "In tests in HSE06 on a few centres, the largest coupling of the atom with the most spin changed by up to 7% in a cell twice as large (5 centres, in SiC, AlN, Si₃N₄ and HfO₂), by up to 3% with a higher cutoff and finer grids (9 centres), and by under 1% when relaxed further (10). In the first two of those tests, weaker couplings changed by up to 11% and 6%. All of those were at the Γ point. For five more centres in smaller cells of InGaZnO₄, In₂O₃ and ZnO, three of them at a mean-value point, the higher cutoff and finer grids changed none by over 4%. In narrower gaps the spin reaches further, and the errors are larger: for Se⁺ in Si, in PBEsol, 512 sites on a mesh changed the nearest Si's coupling by about 20%, and a weaker one by over a factor of two. Each PAW file was tested on a few small radicals or free ions, against all-electron X2C in PySCF in the same functional, with the coupling's operator by our own code. Each isotope below has VASP's error in a for the worst test with s-like spin, and for the worst with pure p or d spin, whose a comes from polarisation alone, where there was such a test. Those errors are percentages of the all-electron HSE06 value, and a positive one lies on the side away from zero. With p or d spin, much of r²SCAN's and PBEsol's difference from HSE06 in a is this error in the core's treatment, so b and the atoms' spins compare the functionals more fairly. The field gradients weren't tested in that way. Quadrupole couplings of B, Zn, Ga, Ge and In may be somewhat off. Searching 47 defects again, with three times the random moves, found a state that was over 0.1 eV lower at 5 of their 154 stable charges (3%), all in oxides.", "definitions": "Couplings are for H = S·A·I, with the state's whole spin S, and include the sign of the isotope's magnetic moment. The isotropic part a is the contact term. The axial part b is half of the dipolar principal value of largest size, so an axial tensor has a + 2b along its axis and a − b across it. At g = 2, 28.0 MHz splits a line by 1 mT. Vzz is the electric field gradient's principal value of largest size, and η is |Vxx − Vyy|/|Vzz|. In the methods other than HSE06, b and Vzz are from the principal values whose axes lie nearest to HSE06's. An atom's spin is the net spin, in electrons, of all the space that is nearer to it than to any other atom, so a vacancy's is shared among its neighbours. The parts by angular momentum are those within its PAW sphere, which misses much of a diffuse orbital and can take in some of a neighbour's. Places are in Å from the defect's middle. They and the axes are in the Cartesian frame of the primitive cell below. A small v is a vacancy.", "notes": ["In the search this charge was never the lowest, at any Fermi level in the gap, so it would be seen only out of equilibrium, as after light or irradiation.", "The quadrupole coupling of Al may be somewhat too small, through its PAW file."], "structure_in_HSE06": {"in_words": "One Al lies between the sites, with 2 N at 2.00 to 2.08 Å and 4 Al at 2.31 to 2.61 Å. A 4-fold site of N is empty, 1.15 Å from the Al. Of the host's other atoms, these have drawn together: Al–Al from 3.07 to 2.53 Å, Al–Al from 3.07 to 2.50 Å and Al–N from 3.08 to 1.96 Å. A host's atom between the sites, with an empty site beside it, has sometimes just swung aside, with its bonds whole.", "atoms_as_element_x_y_z_spin": ["Al -0.47 -0.03 -0.34 0.35", "Al 2.03 0.98 0.95 0.02", "N -1.00 0.84 -2.06 0.01", "N -2.45 0.06 0.30 0.02", "Al 0.51 -1.98 0.97 0.10", "Al -1.38 1.35 1.28 0.18", "Al 0.62 -0.04 -2.54 0.01", "Al -2.71 0.01 -1.66 0.00"]}, "spin_on_all_atoms_by_element": {"HSE06": {"Al": 0.71, "N": 0.28}, "DD-PBE0": {"Al": 0.71, "N": 0.28}, "r²SCAN": {"Al": 0.71, "N": 0.29}, "PBEsol": {"Al": 0.7, "N": 0.3}, "PBEsol on the mesh": {"Al": 0.7, "N": 0.29}}, "isotopes": {"²⁷Al": {"I": "5/2", "γ/2π_MHz/T": 11.103, "Q_barn": 0.1466, "natural_abundance_percent": 100.0, "tests_on_radicals": {"with s-like spin": {"all_electron_a_in_HSE06_MHz": 640, "VASP's_error_percent": {"HSE06": -1, "r²SCAN": -5, "PBEsol": 0}}, "with pure p spin": {"all_electron_a_in_HSE06_MHz": -118, "VASP's_error_percent": {"HSE06": 4, "r²SCAN": 11, "PBEsol": -4}}, "VASP's_error_in_b_in_HSE06_percent": 0}}, "¹⁴N": {"I": "1", "γ/2π_MHz/T": 3.078, "Q_barn": 0.02044, "natural_abundance_percent": 99.632, "tests_on_radicals": {"with s-like spin": {"all_electron_a_in_HSE06_MHz": 127, "VASP's_error_percent": {"HSE06": 2, "r²SCAN": 13, "PBEsol": 5}}, "with pure p spin": {"all_electron_a_in_HSE06_MHz": 26.2, "VASP's_error_percent": {"HSE06": 6, "r²SCAN": 67, "PBEsol": 22}}, "VASP's_error_in_b_in_HSE06_percent": 3}}}, "about_the_shells": "No symmetry was imposed on the runs. The approximate point group has those of the crystal's operations that keep the nearby atoms within 0.07 Å (0.2 Å in a flexible network, if its bonds match), and the main spins and their couplings within 15%, in HSE06 or on a mesh if one was run. Spins and tensors are averaged over it, since the supercell and its k-point often have less symmetry than the defect. Where they split like nuclei by more than that, the group found is too low. A shell is the nuclei of one element that lie about as far from the defect's middle and whose principal values match within about 5% of the largest, by symmetry or by chance. Its values are their mean, and its place, neighbours and axis are those of one of them. Only the defect's own atoms, those with the most spin and the most strongly coupled are given, and none that lies nearly as close to the defect's image in the next cell. The values are for one frozen structure, whose spin can be gathered on fewer atoms than ESR finds. A real centre that hops or tunnels between like distortions shows their average, and one on another of the host's sites may differ.", "approximate_point_group": "C1", "shells": [{"nucleus": "²⁷Al", "count": 1, "role": "the defect's own and the one with the most spin in HSE06", "place_Å": "-0.47 -0.03 -0.34", "neighbours": "2 N at 2.00 to 2.08 Å and 4 Al at 2.31 to 2.61 Å", "spin_on_each_atom": {"HSE06": 0.345, "DD-PBE0": 0.345, "r²SCAN": 0.35, "PBEsol": 0.324, "PBEsol on the mesh": 0.322}, "spin_in_its_sphere_in_HSE06": {"s": 0.017, "p": 0.137, "d": 0.011}, "isotropic_a_MHz": {"HSE06": 135, "DD-PBE0": 135, "r²SCAN": 184, "PBEsol": 118, "PBEsol on the mesh": 113}, "axial_b_MHz": {"HSE06": 54.5, "DD-PBE0": 54.4, "r²SCAN": 54.4, "PBEsol": 51.0, "PBEsol on the mesh": 50.9}, "principal_values_in_HSE06_MHz": [244, 83.8, 77.9], "axis_of_b_in_HSE06": "-0.17 0.92 0.36", "quadrupole_coupling_eQVzz/h_MHz": {"HSE06": 16.0, "DD-PBE0": 15.9, "r²SCAN": 15.8, "PBEsol": 15.1, "PBEsol on the mesh": 15.2}, "η_in_HSE06": 0.28}, {"nucleus": "²⁷Al", "count": 1, "place_Å": "-1.38 1.35 1.28", "from_the_nearest_atom_with_the_most_spin_Å": 2.31, "neighbours": "3 N at 1.79 to 1.94 Å and 1 Al at 2.31 Å", "spin_on_each_atom": {"HSE06": 0.181, "DD-PBE0": 0.18, "r²SCAN": 0.186, "PBEsol": 0.166, "PBEsol on the mesh": 0.168}, "spin_in_its_sphere_in_HSE06": {"s": 0.013, "p": 0.054, "d": 0.015}, "isotropic_a_MHz": {"HSE06": 111, "DD-PBE0": 111, "r²SCAN": 126, "PBEsol": 103, "PBEsol on the mesh": 106}, "axial_b_MHz": {"HSE06": 22.9, "DD-PBE0": 22.8, "r²SCAN": 23.3, "PBEsol": 21.4, "PBEsol on the mesh": 21.6}, "principal_values_in_HSE06_MHz": [157, 88.8, 87.7], "axis_of_b_in_HSE06": "0.79 -0.46 -0.42", "quadrupole_coupling_eQVzz/h_MHz": {"HSE06": -19.1, "DD-PBE0": -19.1, "r²SCAN": -18.1, "PBEsol": -18.0, "PBEsol on the mesh": -17.9}, "η_in_HSE06": 0.86}, {"nucleus": "²⁷Al", "count": 1, "place_Å": "0.51 -1.98 0.97", "from_the_nearest_atom_with_the_most_spin_Å": 2.54, "neighbours": "3 N at 1.83 to 1.87 Å and 1 Al at 2.54 Å", "spin_on_each_atom": {"HSE06": 0.104, "DD-PBE0": 0.104, "r²SCAN": 0.102, "PBEsol": 0.096, "PBEsol on the mesh": 0.097}, "spin_in_its_sphere_in_HSE06": {"s": 0.011, "p": 0.027, "d": 0.008}, "isotropic_a_MHz": {"HSE06": 100, "DD-PBE0": 100, "r²SCAN": 105, "PBEsol": 94.8, "PBEsol on the mesh": 97.7}, "axial_b_MHz": {"HSE06": 12.0, "DD-PBE0": 12.0, "r²SCAN": 11.7, "PBEsol": 10.6, "PBEsol on the mesh": 10.7}, "principal_values_in_HSE06_MHz": [124, 88.5, 88.0], "axis_of_b_in_HSE06": "-0.05 0.86 -0.51", "quadrupole_coupling_eQVzz/h_MHz": {"HSE06": 14.4, "DD-PBE0": 14.4, "r²SCAN": 13.5, "PBEsol": 13.9, "PBEsol on the mesh": 13.8}, "η_in_HSE06": 0.31}, {"nucleus": "²⁷Al", "count": 1, "place_Å": "-1.09 -4.49 0.92", "from_the_nearest_atom_with_the_most_spin_Å": 4.68, "neighbours": "4 N at 1.87 to 1.91 Å", "spin_on_each_atom": {"HSE06": 0.01, "DD-PBE0": 0.01, "r²SCAN": 0.01, "PBEsol": 0.011, "PBEsol on the mesh": 0.01}, "spin_in_its_sphere_in_HSE06": {"s": 0.003, "p": 0.004, "d": 0.001}, "isotropic_a_MHz": {"HSE06": 24.1, "DD-PBE0": 24.3, "r²SCAN": 25.4, "PBEsol": 26.4, "PBEsol on the mesh": 25.1}, "axial_b_MHz": {"HSE06": 2.02, "DD-PBE0": 2.02, "r²SCAN": 2.04, "PBEsol": 2.02, "PBEsol on the mesh": 1.99}, "principal_values_in_HSE06_MHz": [28.2, 22.1, 22.1], "axis_of_b_in_HSE06": "-0.16 0.92 -0.36", "quadrupole_coupling_eQVzz/h_MHz": {"HSE06": -3.69, "DD-PBE0": -3.69, "r²SCAN": -3.64, "PBEsol": -3.63, "PBEsol on the mesh": -3.5}, "η_in_HSE06": 0.83}, {"nucleus": "¹⁴N", "count": 1, "place_Å": "-1.09 -2.69 0.30", "from_the_nearest_atom_with_the_most_spin_Å": 2.8, "neighbours": "4 Al at 1.87 to 1.92 Å", "spin_on_each_atom": {"HSE06": 0.059, "DD-PBE0": 0.059, "r²SCAN": 0.059, "PBEsol": 0.057, "PBEsol on the mesh": 0.056}, "spin_in_its_sphere_in_HSE06": {"s": 0.007, "p": 0.037}, "isotropic_a_MHz": {"HSE06": 21.0, "DD-PBE0": 21.0, "r²SCAN": 22.9, "PBEsol": 19.2, "PBEsol on the mesh": 18.9}, "core's_part_of_a_in_HSE06_MHz": -2.48, "axial_b_MHz": {"HSE06": 2.87, "DD-PBE0": 2.87, "r²SCAN": 2.91, "PBEsol": 2.65, "PBEsol on the mesh": 2.61}, "principal_values_in_HSE06_MHz": [26.8, 18.2, 18.1], "axis_of_b_in_HSE06": "0.42 0.89 -0.17", "quadrupole_coupling_eQVzz/h_MHz": {"HSE06": 0.37, "DD-PBE0": 0.37, "r²SCAN": 0.43, "PBEsol": 0.39, "PBEsol on the mesh": 0.37}, "η_in_HSE06": 0.37}, {"nucleus": "¹⁴N", "count": 1, "place_Å": "-1.15 2.89 0.34", "from_the_nearest_atom_with_the_most_spin_Å": 3.07, "neighbours": "4 Al at 1.81 to 1.89 Å", "spin_on_each_atom": {"HSE06": 0.065, "DD-PBE0": 0.065, "r²SCAN": 0.066, "PBEsol": 0.063, "PBEsol on the mesh": 0.063}, "spin_in_its_sphere_in_HSE06": {"s": 0.006, "p": 0.039}, "isotropic_a_MHz": {"HSE06": 16.3, "DD-PBE0": 16.3, "r²SCAN": 18.6, "PBEsol": 13.7, "PBEsol on the mesh": 14.4}, "core's_part_of_a_in_HSE06_MHz": -2.81, "axial_b_MHz": {"HSE06": 3.14, "DD-PBE0": 3.14, "r²SCAN": 3.3, "PBEsol": 2.99, "PBEsol on the mesh": 2.98}, "principal_values_in_HSE06_MHz": [22.6, 13.3, 13.1], "axis_of_b_in_HSE06": "-0.50 0.86 0.00", "quadrupole_coupling_eQVzz/h_MHz": {"HSE06": 0.52, "DD-PBE0": 0.52, "r²SCAN": 0.5, "PBEsol": 0.46, "PBEsol on the mesh": 0.46}, "η_in_HSE06": 0.58}, {"nucleus": "¹⁴N", "count": 1, "place_Å": "0.48 -1.85 -2.28", "from_the_nearest_atom_with_the_most_spin_Å": 2.82, "neighbours": "4 Al at 1.83 to 1.93 Å", "spin_on_each_atom": {"HSE06": 0.058, "DD-PBE0": 0.058, "r²SCAN": 0.06, "PBEsol": 0.059, "PBEsol on the mesh": 0.058}, "spin_in_its_sphere_in_HSE06": {"s": 0.006, "p": 0.033}, "isotropic_a_MHz": {"HSE06": 16.6, "DD-PBE0": 16.6, "r²SCAN": 19.6, "PBEsol": 15.9, "PBEsol on the mesh": 15.6}, "core's_part_of_a_in_HSE06_MHz": -2.29, "axial_b_MHz": {"HSE06": 2.62, "DD-PBE0": 2.62, "r²SCAN": 2.76, "PBEsol": 2.59, "PBEsol on the mesh": 2.53}, "principal_values_in_HSE06_MHz": [21.8, 14.1, 13.9], "axis_of_b_in_HSE06": "-0.15 0.59 0.80", "quadrupole_coupling_eQVzz/h_MHz": {"HSE06": -0.28, "DD-PBE0": -0.28, "r²SCAN": -0.3, "PBEsol": -0.27, "PBEsol on the mesh": -0.24}, "η_in_HSE06": 0.68}, {"nucleus": "²⁷Al", "count": 1, "place_Å": "-2.71 3.74 0.93", "from_the_nearest_atom_with_the_most_spin_Å": 4.57, "neighbours": "4 N at 1.84 to 1.90 Å", "spin_on_each_atom": {"HSE06": 0.008, "DD-PBE0": 0.008, "r²SCAN": 0.008, "PBEsol": 0.009, "PBEsol on the mesh": 0.009}, "spin_in_its_sphere_in_HSE06": {"s": 0.002, "p": 0.003, "d": 0.002}, "isotropic_a_MHz": {"HSE06": 16.9, "DD-PBE0": 17.1, "r²SCAN": 18.2, "PBEsol": 18.9, "PBEsol on the mesh": 19.8}, "axial_b_MHz": {"HSE06": 1.41, "DD-PBE0": 1.42, "r²SCAN": 1.48, "PBEsol": 1.42, "PBEsol on the mesh": 1.45}, "principal_values_in_HSE06_MHz": [19.7, 15.5, 15.4], "axis_of_b_in_HSE06": "0.87 -0.26 -0.41", "quadrupole_coupling_eQVzz/h_MHz": {"HSE06": -5.38, "DD-PBE0": -5.38, "r²SCAN": -5.24, "PBEsol": -5.24, "PBEsol on the mesh": -5.25}, "η_in_HSE06": 0.34}], "agreement_between_methods": {"about": "Each is against HSE06. The overlap is 1 − Σ|s − s′|/Σ(|s| + |s′|) over all atoms, and is 1 where their spins are the same. The counts and the mean are over the shells above that have a principal value of 5 MHz or more in HSE06, and the mean is of the changes' sizes, in the principal value whose axis lies nearest to that of HSE06's largest. DD-PBE0 has nearly HSE06's share of exact exchange in this host, so their agreement is little test.", "DD-PBE0": {"overlap_of_the_atoms'_spins": 1.0, "shells_with_the_same_sign_of_a": "8 of 8", "same_strongest_shell": true, "mean_change_in_the_largest_principal_value_percent": 0}, "r²SCAN": {"overlap_of_the_atoms'_spins": 0.98, "shells_with_the_same_sign_of_a": "8 of 8", "same_strongest_shell": true, "mean_change_in_the_largest_principal_value_percent": 10}, "PBEsol": {"overlap_of_the_atoms'_spins": 0.95, "shells_with_the_same_sign_of_a": "8 of 8", "same_strongest_shell": true, "mean_change_in_the_largest_principal_value_percent": 8}}, "host_crystal": {"space_group": "P6_3mc", "primitive_cell_Å": ["3.1071 0.0000 0.0000", "-1.5536 2.6908 0.0000", "0.0000 0.0000 4.9789"], "supercell_matrix": [[-4, 0, 0], [1, -2, 2], [2, 5, 0]], "nearest_image_Å": 12.4}, "run_times": ["a rough start in PBEsol or PBEsol+U, an HSE06 relaxation, and the couplings in HSE06 and then in the three other methods, and in PBEsol on a mesh, in VASP (160 atoms): 2,615 s on 16 vCPUs (AMD EPYC)."]}